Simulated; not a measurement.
{"formula": "AgIn3P2Te2", "space_group": "P-4m2", "property": "point defect", "of": {"defect": "Ni on In's site", "site": ["In", "1d", 0, 0, 0.5]}, "method": {"name": "DD-RSH-CAM supercell at one k-point, with the atoms held where r²SCAN+rVV10 left them after a search in PBEsol, and corrected for its size", "program": "VASP 6.6.1, with our DFT code for the band gap and the permittivities, and pydefect 0.10.1 for the correction", "known_error": "Only four levels of V to Ni in semiconductors were checked, which were 0.5 eV from measured ones on average and up to 1.2."}, "notes": ["Those differ slightly, which adds to the error of any difference between the runs, and can by itself fail a check.", "Charges from +1 to −3 were calculated, in a supercell of 48 atoms whose images lie 9.6 Å apart. There, at one mean-value k-point, away from Γ, VASP relaxed 24 defect structures with PBEsol, and then, with r²SCAN+rVV10, the best at each charge that the defect held. A relaxation stops, often at its first step in the second functional, once it is predicted to gain under 4 meV more in the first or 8 meV in the second, and that gain is counted. One that runs out of steps may have up to 50 meV left. The size correction (after Kumagai and Oba) uses a static permittivity of 11.1 to 11.6 by axis, from our DFT code's perturbation theory with r²SCAN. That functional gives this crystal a direct gap of only 0.35 eV, so the permittivity is a rough one, from a coarse k-mesh that avoids the points of high symmetry. Of two sites it is on the one that is lowest at a charge of −1, by 0.01 eV in PBEsol. Its other charges were started only there, and on another site its levels may differ.", "Where Ni has a partly filled d or f shell, its levels are less sure, since its structures and spins come from semilocal functionals, and a hybrid too can misplace such a shell.", "Only the nearest neighbours are listed, so longer bonds may be left out.", "The remaining notes are on the crystal's structure and ground state.", "The ground state's two gaps alone don't show whether spin–orbit coupling has inverted the bands.", "r²SCAN+rVV10 puts Cu's and Ag's filled d levels too high, so such a compound's gap is typically 0.6 to 1.1 eV too narrow, and can close.", "With spin–orbit coupling a gap in r²SCAN+rVV10 is usually too narrow, unless the bands are inverted, so it needn't be nearer the real one than the gap without."], "caution": "Some of these results are doubtful; see the notes after them.", "structure": {"cell": {"a": 4.301, "c": 12.629}, "sites": [["Ag", "1a", 0, 0, 0], ["In", "1d", 0, 0, 0.5], ["In", "2f", 0.5, 0.5, 0.2755], ["P", "2g", 0, 0.5, 0.3877], ["Te", "2g", 0, 0.5, 0.8642]], "relaxed_in": "r²SCAN+rVV10", "starting_structure": "a calculated one, made by putting other elements into a structure from the Materials Project or the Crystallography Open Database and relaxing it with the learned potential PET-OMat"}, "values": {"host_band_gap_eV": 0.84, "stable_charges": [0, -1], "further_charges_may_be_stable": true, "transition_levels": [{"charges": "0/-1", "above_valence_band_eV": null, "below_conduction_band_eV": null}]}, "ground_state": {"method": "r²SCAN+rVV10", "program": "our DFT code", "energy_above_hull_meV_per_atom": 25, "magnetic_order": "none"}, "notes_on_the_results": {"notes": ["VASP then ran DD-RSH-CAM on three of the defect's structures and on the perfect cell, with the atoms held. Those are the states that were stable in r²SCAN or might become so, with any other spin that lay lowest in PBEsol but that neither of the two could hold, and the hybrid hasn't tested any other charge. The valence-band top is the perfect cell's highest level, moved by r²SCAN's step from its k-point to the true top, and the gap of 0.8 eV is DD-RSH-CAM's by our DFT code. These values leave out spin–orbit coupling, which narrows the ground state's gap by 0.12 eV. DD-RSH-CAM's share of exact exchange falls from 100% at short range to 10% at long range, which is the inverse of the crystal's electronic permittivity, and is half way between at 0.4 Å.", "As the Fermi level rises through the gap, the defect's charge goes from 0 to −1. (0/−1) isn't settled: at a charge of 0, a further hole may well be held like the one before it, but this method can't show by how much. It isn't known whether the defect can turn positive.", "Counting from the valence-band top, the study from r²SCAN+rVV10's energies, in HSE06's gap of 0.7 eV, has (0/−1) not settled; (−1/−2) at 0.52 eV. That puts (−1/−2) 0.20 eV below HSE06's conduction-band bottom.", "At a charge of −1, with two unpaired electrons and 94% of the atoms' spin on one Ni, it has 4 P at 2.28 to 2.33 Å, where In had 4 P at 2.58 Å.", "In DD-RSH-CAM some of the charge is in a band at a charge of 0, so that state is left out.", "At a charge of −1, DD-RSH-CAM leaves a force of 1.3 eV/Å, net of any in the perfect cell, on an atom, so that state might gain up to some tenths of an eV by relaxing.", "These further numbers aren't settled. A state at a charge of 0 isn't counted, since some of the charge is in a band. If it is counted, then by DD-RSH-CAM's own states, at 0, −1 and −2, (0/−1) lies 0.42 eV inside the valence band. The energy of so spread a hole depends on the cell. At its one k-point, the perfect crystal's highest filled level lies 0.07 eV below the valence-band top, and the hole gains up to 0.16 eV by exchange with itself."]}, "run_times": {"this_property": ["Our DFT code, r²SCAN DFPT permittivity and Born charges with their ground state (8 atoms, 144 k-points, 1,125-point k-mesh for the density and further k-points of its own for the field's response): 57 s on 16 vCPUs (AMD EPYC).", "Our DFT code, RPA@r²SCAN dielectric matrix at one q-point with its ground state (8 atoms, 4 k-points, 975 empty bands, 150 eV screening cutoff): 25 s on 16 vCPUs (Intel Xeon).", "Our DFT code, DD-RSH-CAM single point, 2 runs (8 atoms, 147 k-points): 62 to 99 s each on 16 vCPUs (Intel Xeon).", "Our DFT code, DD-RSH-CAM's screened stand-in single point with band energies (8 atoms, 147 k-points, bands at 4 k-points): 2.5 min on 16 vCPUs (Intel Xeon).", "Our DFT code, r²SCAN single point, 2 runs (8 atoms): 6 s (36 k-points) and 9 s (144 k-points) on 4 vCPUs (AMD EPYC 9R45).", "Our DFT code, r²SCAN single point with band energies, 4 runs (8 atoms): from 10 s (100 k-points, bands at 3 k-points) to 29 s (100 k-points, bands at 78 k-points) on 4 vCPUs (Intel Xeon), summing to 65 s.", "Our DFT code, HSE06 single point with band energies (8 atoms, 147 k-points, bands at 4 k-points): 2.3 min on 16 vCPUs (AMD EPYC).", "Our DFT code, HSE06 single point (8 atoms, 147 k-points): 84 s on 16 vCPUs (Intel Xeon).", "Our DFT code, r²SCAN DFPT permittivity and Born charges with their ground state (8 atoms, 36 k-points): 3.2 min on 4 vCPUs (Intel Xeon 6975P-C).", "Our DFT code, r²SCAN DFPT Γ-point phonons with their ground state (8 atoms, 36 k-points): 26 min on 4 vCPUs (Intel Xeon Platinum 8375C).", "pydefect, finite-size charge corrections, 25 runs: 1 to 2 s each on 4 vCPUs, summing to 48 s.", "Its runs, timed or not, include those on the perfect crystal, and the semilocal search for the defect's structures."]}}